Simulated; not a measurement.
{"formula": "NaCa2ScBr8", "space_group": "P2/m", "property": "relaxed structure and formation energy", "method": {"name": "r²SCAN+rVV10", "program": "dft"}, "notes": ["A learned potential took the relaxation's first steps, and DFT finished it. No distortion of lower symmetry was looked for, except any that an order of spins or orbitals brings, so the crystal may be unstable against one.", "The hull is built from a list of measured and predicted phases of these elements, in the same method. Most of those were relaxed by a learned potential and then loosely by DFT, which in a few left the potential's cell as it was.", "In our tests the cohesive energies of 22 transition metals missed by 0.4 eV per atom on average, and a compound carries its elements' errors in proportion.", "A label such as Br1 counts that element's sites, in the structure's order.", "The formation energy is relative to bcc Na, fcc Ca, hcp Sc (ferromagnetic in r²SCAN+rVV10, unlike the real metal; the moments lower that metal by about 40 meV per Sc atom) and solid Br₂.", "Our list of phases has no other structure of this formula, so none was compared.", "The gap of a halide in r²SCAN+rVV10 is typically 25 to 35% too narrow, by our tests."], "structure": {"cell": {"a": 6.369, "b": 8.469, "c": 6.769, "beta": 90.1}, "sites": [["Na", "1a", 0, 0, 0], ["Ca", "2l", 0.5, 0.247, 0.5], ["Sc", "1b", 0, 0.5, 0], ["Br", "2m", 0.2574, 0, 0.3407], ["Br", "2n", 0.2423, 0.5, 0.3297], ["Br", "4o", 0.2357, 0.2754, 0.848]], "relaxed_in": "r²SCAN+rVV10", "before_relaxation": {"source": "a calculated one from the Alexandria database", "space_group": "P2/m", "cell": {"a": 6.622, "b": 8.684, "c": 6.814, "beta": 90.11}, "sites": [["Na", "1a", 0, 0, 0], ["Ca", "2l", 0.5, 0.2465, 0.5], ["Sc", "1b", 0, 0.5, 0], ["Br", "2m", 0.2824, 0, 0.3244], ["Br", "2n", 0.2661, 0.5, 0.3098], ["Br", "4o", 0.2123, 0.2788, 0.829]]}}, "values": {"formation_energy_eV_per_atom": -2.068, "energy_above_hull_meV_per_atom": 33, "cohesive_energy_eV_per_atom": 3.87, "band_gap_eV": 3.37, "gap_is_direct": false, "least_direct_gap_eV": 3.42, "density_g_per_cm3": 3.58, "volume_Å3_per_atom": 30.43, "magnetic_order": "none", "dimensions_of_bonding": 3, "is_polar": false, "nearest_neighbours_Å": {"Sc–Br": 2.63, "Ca–Br": 2.81, "Na–Br": 2.83}, "neighbours": {"Na": "6 Br (2 at 2.83 and 4 at 2.96 Å) [NaBr₆ octahedron, angles 76 to 104°]", "Ca": "6 Br (2 at 2.81, 2 at 2.91 and 2 at 2.93 Å) [CaBr₆ octahedron, angles 84 to 95°]", "Sc": "6 Br (4 at 2.63 and 2 at 2.71 Å) [ScBr₆ octahedron]", "Br1": "2 Ca at 2.81 Å and 1 Na at 2.83 Å", "Br2": "1 Sc at 2.71 Å and 2 Ca at 2.93 Å", "Br3": "1 Sc at 2.63 Å, 1 Ca at 2.91 Å and 1 Na at 2.96 Å"}, "lowest_mixture_of_other_formulas": [{"formula": "CaBr2", "space_group": "R-3m", "share_of_atoms": 0.5, "formation_energy_eV_per_atom": -2.298, "structure_is_from": "Alexandria"}, {"formula": "ScBr3", "space_group": "R-3", "share_of_atoms": 0.333, "formation_energy_eV_per_atom": -1.954, "structure_is_by_analogy": true}, {"formula": "NaBr", "space_group": "Fm-3m", "share_of_atoms": 0.167, "formation_energy_eV_per_atom": -1.8, "structure_is_from": "the Materials Project"}], "energy_above_that_mixture_meV_per_atom": 33}, "notes_on_the_results": {"notes": ["Through its 6 Br, Na shares edges with 2 Sc, and corners with 8 Ca. Through its 6 Br, Ca shares edges with 2 Ca, and corners with 4 Na and 4 Sc. Through its 6 Br, Sc shares edges with 2 Na, and corners with 8 Ca.", "The CaBr₂ in the mixture lies 7 meV per atom below a measured form, which is in space group Pnnm (COD 4031227).", "No moments survive from a start with parallel spins.", "The band gap is indirect, from Γ to the zone-boundary point k = (0.5, 0.5, −0.5). The least direct gap lies at Γ. Here k is in the reciprocal axes of the conventional cell."], "on_the_method": {"known_error": "On compounds with a large volume per atom in our tests, it missed measured formation enthalpies by 0.06 eV per atom and volumes by 1.7% on average. Its competing phases and elements may have used any of our builds. Put on one zero, their energies agreed within 0.13 meV per atom in nine of ten, but about one magnetic run in fifty ended in another state."}}, "run_times": {"relaxation_and_ground_state": ["The learned potential PET-MAD, first guess at the structure, which DFT may not use (12 atoms): 15 s on 4 vCPUs (AMD EPYC).", "r²SCAN+rVV10 single point (12 atoms, 36 k-points, spin-polarised): 29 s on 4 vCPUs (Intel Xeon).", "r²SCAN+rVV10 single point (12 atoms, 108 k-points): 10 s on 16 vCPUs (Intel Xeon).", "r²SCAN+rVV10 relaxation (12 atoms, 36 k-points, 6 steps): 9 s on 16 vCPUs (Intel Xeon).", "r²SCAN+rVV10 single point with band energies, 2 runs (12 atoms, 36 k-points): 7 s (bands at 75 k-points) and 7 s (bands at 24 k-points) on 16 vCPUs.", "Together these used 12 vCPU-minutes."]}}